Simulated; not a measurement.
{"material": "amorphous SiO₂/largely crystalline HfO₂ with an oxide layer of Cs, at 3.6×10¹⁴ cations/cm²", "family": "thinner and thicker dipole layers between amorphous silica and largely crystalline hafnia", "design": {"dopant": "Cs", "codopant": null, "share": 50, "cations": 4}, "added_cations_1e14_per_cm2": {"Cs": 3.63}, "method": "Learned potentials made this structure. NEP89 quenched the two films, and PET-MAD relaxed them, and then, with every mass set to 25 u, melted the middle of the stack at 5000 K, held it at 3200 K for 4.5 ps, cooled it to 1400 K in 9 ps and then to 100 K, and relaxed it. r²SCAN at 500 eV (PAW, Γ point, dipole correction) then relaxed it for up to 12 steps, towards 0.12 eV/Å. Atoms tagged 0 stayed where the potentials put them, and those tagged 2 moved as one body. The undoped stacks' and crystalline oxides' values were calculated beforehand in the DFT code, with the same PAW files. A threshold shift is the vacuum step of a blank, which is the same stack with a layer of HfO₂, less this stack's. The blank's layer has as many cations as this one. What HSE06 adds to the blank is taken from a blank with eight. No cell was tested for whether bonds still join the silica to the hafnia.", "check_against_measurements": "At this dose the method failed its check. With La, Al and Y, mean shifts from the blank were 0.165 V off, where predicting no shift gives 0.166, though the three came out in the measured order. From the stack with no layer, which wasn't the check's zero, they were 0.05 V off. The measured values were interpolated or scaled from other doses, and the other elements and quantities are unchecked at this one. No measured shift was compared for Cs.", "limits": "There is no silicon channel, gate metal or fixed charge, and the layer was put at the interface by hand. The potentials have no explicit long-range electrostatics. PET-MAD's energies favour large dipoles more than r²SCAN's do, so it probably exaggerates differences between layers. The slab's free faces can set its gap. The melt's height is fixed by an assumed volume for each oxide, which the added thickness mostly repeats.", "note": "This is one small glass. Its step scatters from glass to glass by 0.6 to 1.2 V, depending on the layer, so only the mean of many is a prediction. A state's shares are as the DFT code divides it among the atoms, and another division would give other shares.", "zero_of_the_shifts": "The blank only adds HfO₂ to HfO₂, which should shift nothing, yet its vacuum step lies 0.21 ± 0.05 V from that of the stack with no layer, for an unknown cause. So the zero of these shifts is unsure by about that much, and those from the blank were mostly more negative than the measured ones.", "threshold_shift_of_all_cells_V": {"mean": -1.535, "standard_error": 0.116, "cells": 126, "mean_from_the_stack_with_no_layer": -1.317}, "r2SCAN": {"vacuum_step_hafnia_less_silica_eV": 1.342, "slab_gap_eV": 2.817, "highest_filled_state_shares": {"Si": 0.03, "O": 0.94, "Hf": 0.01, "Cs": 0.01}, "lowest_empty_state_shares": {"Si": 0.3, "O": 0.67, "Hf": 0.0, "Cs": 0.03}, "threshold_shift_V": -2.494, "largest_force_left_eV_per_angstrom": 1.395, "dopants": {"Cs": {"effective_coordination_number": 7.02, "oxygen_bond_angstrom": 3.126, "share_of_its_oxygens_on_Si": 0.68, "share_of_its_oxygens_on_Hf": 0.42}}, "Si_O_Si_bridges": 45, "oxygens_on_one_Si": 6, "O_O_bonds": 0}, "structure_from_the_learned_potentials": {"cell_angstrom": [10.5, 10.5, 29.0], "elements": "Si O O O O Si O Si O O O O O O O O Si O O O O Si Si O Si Si Si Si O O O O O O O O O Si O O O Si Si O O O Si O Si Si Si Si O O Si O O O O O O O Si Si O O Si Si O Si O O Hf O O O Hf O O Hf O Hf Hf Hf O O O Hf Hf Hf O O O O O O O O O O O Hf O Hf Hf O O O Hf Hf O Hf O Hf O O O O O Hf Hf O O O O O Hf O O O O Hf Hf O Hf O O O O O O O Hf Hf Cs Cs O Cs O Cs", "tags": "111110011001101000000000011101110111111111001001100110110110101100000001212111111121211212121212122122221121111111212222212221112212211122221222111111", "positions_angstrom": [[1.74, 9.718, 11.713], [6.893, 4.019, 12.048], [8.045, 2.376, 16.098], [2.244, 8.13, 11.585], [4.022, 0.437, 10.349], [8.188, 0.898, 7.051], [1.486, 5.811, 5.402], [3.768, 1.264, 11.759], [9.013, 8.698, 10.368], [5.612, 6.841, 7.398], [10.018, 4.666, 8.661], [10.476, 2.967, 11.972], [0.651, 2.589, 19.69], [2.063, 1.444, 8.022], [8.862, 0.859, 11.437], [3.98, 1.221, 6.073], [5.26, 0.381, 6.644], [0.76, 6.857, 7.717], [5.217, 0.581, 8.244], [10.128, 4.132, 6.155], [8.543, 2.496, 7.377], [6.962, 6.324, 8.197], [1.515, 7.2, 6.311], [6.756, 0.891, 6.239], [4.861, 9.972, 9.353], [1.623, 6.588, 11.452], [9.608, 2.303, 10.873], [7.668, 1.17, 15.102], [9.312, 0.175, 6.076], [8.479, 3.446, 10.261], [8.258, 6.202, 11.417], [2.525, 5.468, 12.271], [3.102, 7.544, 6.525], [0.388, 9.951, 12.581], [5.29, 1.727, 12.049], [2.904, 0.09, 12.517], [6.283, 9.424, 9.989], [2.562, 4.266, 16.106], [1.524, 10.311, 10.219], [10.384, 1.719, 9.49], [6.699, 5.39, 9.574], [5.978, 2.96, 12.901], [1.259, 4.335, 6.115], [4.125, 8.691, 8.66], [1.588, 5.901, 9.958], [7.865, 5.227, 7.331], [2.407, 1.551, 6.392], [8.685, 8.738, 12.752], [9.111, 7.605, 11.604], [0.943, 5.465, 8.538], [9.067, 4.085, 7.41], [7.79, 9.146, 9.365], [6.713, 2.101, 14.036], [0.387, 9.993, 7.941], [9.275, 10.358, 12.664], [1.387, 4.503, 18.423], [1.448, 0.438, 5.696], [8.89, 0.59, 14.059], [2.967, 2.724, 11.932], [7.754, 7.709, 8.63], [2.65, 4.058, 14.448], [8.077, 10.421, 8.396], [7.664, 4.756, 10.819], [3.167, 4.068, 12.944], [0.643, 8.482, 5.758], [5.111, 9.277, 6.319], [0.287, 9.986, 6.318], [4.492, 8.036, 7.203], [2.027, 2.975, 5.658], [0.948, 0.635, 8.942], [1.867, 4.512, 7.618], [2.184, 5.843, 16.258], [8.412, 9.72, 22.06], [8.691, 7.955, 17.859], [4.531, 9.713, 23.546], [3.681, 3.989, 17.342], [10.028, 0.894, 19.475], [6.244, 1.079, 17.92], [0.698, 9.688, 19.888], [2.056, 6.421, 18.251], [7.193, 10.293, 15.831], [4.87, 7.947, 19.407], [0.578, 0.958, 23.157], [2.17, 9.723, 18.483], [7.297, 0.971, 21.776], [8.617, 6.281, 19.959], [5.94, 9.705, 19.535], [5.829, 0.966, 23.17], [7.445, 6.209, 18.331], [3.169, 6.204, 22.066], [3.466, 9.675, 20.009], [1.722, 9.706, 23.584], [8.881, 4.593, 17.952], [4.532, 6.208, 23.547], [3.439, 6.139, 19.749], [1.724, 6.203, 23.584], [3.456, 0.847, 18.022], [6.977, 6.22, 23.598], [1.727, 2.705, 23.583], [4.778, 4.034, 13.208], [4.582, 4.463, 21.582], [0.58, 7.956, 23.161], [4.578, 0.961, 21.585], [0.579, 4.456, 23.16], [2.089, 2.499, 18.228], [6.345, 4.516, 17.805], [4.535, 2.715, 23.539], [0.951, 0.767, 17.926], [7.53, 2.736, 18.094], [9.967, 8.039, 19.455], [3.457, 8.086, 17.944], [4.892, 1.024, 19.437], [5.932, 6.162, 19.692], [10.175, 4.457, 19.493], [9.824, 0.97, 21.573], [5.979, 2.8, 19.641], [9.829, 7.965, 21.577], [4.582, 7.956, 21.588], [9.782, 9.72, 23.531], [5.828, 4.466, 23.172], [8.415, 6.219, 22.065], [6.216, 7.862, 17.788], [7.3, 7.968, 21.78], [6.978, 2.717, 23.592], [6.974, 9.717, 23.589], [8.604, 9.668, 19.901], [4.827, 4.401, 19.262], [8.731, 0.831, 17.999], [2.051, 0.956, 21.769], [9.783, 6.214, 23.539], [8.668, 2.719, 19.855], [8.413, 2.72, 22.061], [3.168, 9.707, 22.067], [0.938, 8.123, 17.9], [7.357, 9.801, 18.018], [3.46, 2.774, 19.846], [9.826, 4.468, 21.576], [2.055, 7.955, 21.776], [7.299, 4.473, 21.781], [2.051, 4.456, 21.77], [0.593, 6.362, 19.705], [9.785, 2.716, 23.533], [5.83, 7.963, 23.174], [3.167, 2.708, 22.062], [4.365, 3.501, 9.06], [9.885, 4.023, 14.557], [0.085, 6.933, 11.924], [4.778, 8.256, 15.243], [1.553, 3.027, 16.352], [10.198, 8.499, 15.423]]}, "structure_after_r2SCAN": {"cell_angstrom": [10.5, 10.5, 29.0], "elements": "Si O O O O Si O Si O O O O O O O O Si O O O O Si Si O Si Si Si Si O O O O O O O O O Si O O O Si Si O O O Si O Si Si Si Si O O Si O O O O O O O Si Si O O Si Si O Si O O Hf O O O Hf O O Hf O Hf Hf Hf O O O Hf Hf Hf O O O O O O O O O O O Hf O Hf Hf O O O Hf Hf O Hf O Hf O O O O O Hf Hf O O O O O Hf O O O O Hf Hf O Hf O O O O O O O Hf Hf Cs Cs O Cs O Cs", "tags": "111110011001101000000000011101110111111111001001100110110110101100000001212111111121211212121212122122221121111111212222212221112212211122221222111111", "positions_angstrom": [[1.632, 9.65, 11.703], [6.703, 4.101, 11.882], [7.589, 1.856, 16.145], [2.116, 8.062, 11.58], [3.941, 0.374, 10.307], [8.188, 0.898, 7.051], [1.486, 5.811, 5.402], [3.618, 1.197, 11.712], [9.045, 8.697, 10.304], [5.612, 6.841, 7.398], [10.018, 4.666, 8.661], [10.277, 2.994, 11.995], [-0.105, 1.792, 19.577], [2.063, 1.444, 8.022], [8.797, 0.821, 11.288], [3.98, 1.221, 6.073], [5.26, 0.381, 6.644], [0.76, 6.857, 7.717], [5.217, 0.581, 8.244], [10.128, 4.132, 6.155], [8.543, 2.496, 7.377], [6.962, 6.324, 8.197], [1.515, 7.2, 6.311], [6.756, 0.891, 6.239], [4.861, 9.972, 9.353], [1.492, 6.522, 11.491], [9.517, 2.293, 10.838], [7.258, 1.008, 14.789], [9.312, 0.175, 6.076], [8.4, 3.438, 10.186], [8.162, 6.228, 11.301], [2.208, 5.327, 12.352], [3.102, 7.544, 6.525], [0.266, 9.93, 12.515], [5.127, 1.745, 11.951], [2.815, -0.002, 12.486], [6.288, 9.427, 9.973], [2.024, 3.554, 15.997], [1.478, 10.266, 10.2], [10.4, 1.749, 9.476], [6.632, 5.38, 9.502], [5.763, 3.071, 12.734], [1.259, 4.335, 6.115], [4.125, 8.691, 8.66], [1.577, 5.882, 9.958], [7.865, 5.227, 7.331], [2.407, 1.551, 6.392], [8.547, 8.738, 12.658], [9.027, 7.605, 11.56], [0.943, 5.465, 8.538], [9.067, 4.085, 7.41], [7.789, 9.149, 9.363], [6.6, 2.369, 13.892], [0.387, 9.993, 7.941], [9.158, 10.346, 12.569], [0.463, 3.659, 18.131], [1.448, 0.438, 5.696], [8.69, 0.648, 13.888], [2.734, 2.595, 11.813], [7.754, 7.709, 8.63], [2.552, 3.484, 14.403], [8.077, 10.421, 8.396], [7.605, 4.77, 10.74], [2.899, 3.901, 12.904], [0.643, 8.482, 5.758], [5.111, 9.277, 6.319], [0.287, 9.986, 6.318], [4.492, 8.036, 7.203], [2.027, 2.975, 5.658], [0.948, 0.635, 8.942], [1.867, 4.512, 7.618], [1.336, 5.021, 16.064], [7.621, 8.894, 21.983], [7.9, 7.161, 17.827], [3.74, 8.887, 23.469], [2.93, 3.47, 17.395], [9.267, 0.1, 19.379], [5.463, 0.124, 17.805], [-0.101, 8.868, 19.772], [1.299, 5.552, 18.081], [6.476, 10.128, 14.943], [4.033, 7.112, 19.348], [-0.214, 0.132, 23.08], [1.373, 8.88, 18.404], [6.506, 0.145, 21.7], [7.867, 5.464, 19.877], [5.135, 8.894, 19.652], [5.037, 0.14, 23.093], [6.66, 5.398, 18.278], [2.378, 5.378, 21.989], [2.66, 8.852, 19.908], [0.931, 8.88, 23.507], [8.072, 3.845, 17.898], [3.74, 5.381, 23.47], [2.663, 5.311, 19.639], [0.932, 5.377, 23.507], [2.684, 0.037, 17.947], [6.185, 5.393, 23.521], [0.935, 1.878, 23.506], [4.513, 4.107, 12.908], [3.79, 3.637, 21.505], [-0.212, 7.13, 23.084], [3.786, 0.135, 21.508], [-0.213, 3.63, 23.083], [1.319, 1.741, 18.114], [5.573, 3.679, 17.767], [3.743, 1.889, 23.462], [0.191, -0.017, 17.806], [6.763, 1.905, 18.038], [9.246, 7.159, 19.39], [2.668, 7.27, 17.844], [4.09, 0.21, 19.394], [5.169, 5.362, 19.631], [9.38, 3.65, 19.398], [9.033, 0.144, 21.496], [5.206, 1.933, 19.537], [9.037, 7.138, 21.5], [3.79, 7.129, 21.511], [8.99, 8.893, 23.454], [5.037, 3.64, 23.095], [7.623, 5.393, 21.988], [5.426, 7.147, 17.802], [6.508, 7.141, 21.703], [6.186, 1.891, 23.515], [6.183, 8.891, 23.512], [7.831, 8.821, 19.87], [4.081, 3.614, 19.232], [7.943, -0.083, 17.908], [1.259, 0.13, 21.692], [8.991, 5.388, 23.462], [7.905, 1.881, 19.73], [7.621, 1.894, 21.984], [2.376, 8.881, 21.99], [0.163, 7.269, 17.791], [6.58, 8.887, 18.296], [2.674, 1.974, 19.723], [9.035, 3.642, 21.499], [1.264, 7.128, 21.699], [6.508, 3.647, 21.704], [1.26, 3.629, 21.694], [-0.116, 5.502, 19.594], [8.994, 1.89, 23.456], [5.039, 7.137, 23.098], [2.376, 1.881, 21.985], [4.32, 3.509, 9.248], [9.327, 3.874, 14.77], [-0.042, 6.889, 11.888], [3.912, 9.389, 15.532], [1.19, 2.176, 16.067], [9.238, 8.663, 15.634]]}, "run_times": ["melt and quench of 2 cells with the learned potential PET-MAD, 64 runs (150 atoms): 2,106 to 4,467 s each on 4 vCPUs (AMD EPYC, Intel Xeon).", "r²SCAN relaxation, 127 runs (150 atoms): 109 to 1,030 s each on 16 vCPUs (AMD EPYC, Intel Xeon).", "HSE06 single point, 4 runs (150 atoms): 405 to 669 s each on 16 vCPUs (AMD EPYC, Intel Xeon)."]}